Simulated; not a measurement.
{"material": "amorphous Ti₃₅Zr₆Te₅₉ oxide", "nominal_atomic_percent": {"O": 66.67, "Te": 19.67, "Ti": 11.67, "Zr": 2.0}, "how_its_cells_were_made": "The learned potential PET-MAD-S 1.6 cooled 6 melts of about 102 atoms (starting temperature 2900 to 3500 K) at 63 to 78 K/ps, with its pressure corrected to DFT's, to 45% of their starting temperature, and then to 300 K in a few ps. VASP, in r²SCAN+rVV10 without spin, then relaxed each glass's atoms and volume at 0 K. Springs kept the hot anions from pairing. So fast a quench leaves more disorder than a real glass has, and the composition may really crystallise or unmix.", "cell": "Number 2 of 6. One cell's values scatter about the glass's.", "atoms_in_the_cell": {"O": 68, "Te": 20, "Ti": 12, "Zr": 2}, "structure": {"method": "A learned potential's quench, last relaxed in r²SCAN+rVV10 by our DFT code.", "cubic_cell_side_angstrom": 11.39, "positions_angstrom": {"O": [[10.68, 10.34, 0.9], [9.71, 0.84, 10.33], [9.69, 0.73, 6.14], [6.15, 6.27, 2.69], [1.73, 0.27, 4.23], [4.69, 10.5, 5.65], [2.97, 7.2, 6.86], [6.53, 10.14, 7.83], [2.33, 5.12, 1.86], [0.85, 1.67, 0.14], [3.42, 8.11, 9.66], [1.97, 3.41, 4.37], [8.28, 2.9, 9.72], [9.81, 6.95, 4.52], [7.33, 10.89, 10.29], [1.16, 1.43, 6.58], [3.97, 9.34, 2.2], [3.9, 7.18, 4.08], [6.24, 8.48, 10.18], [8.61, 9.03, 11.35], [0.77, 4.85, 6.77], [4.3, 4.32, 5.79], [3.27, 2.34, 11.35], [10.14, 4.81, 9.97], [6.57, 5.04, 10.42], [7.62, 10.42, 5.42], [9.9, 5.81, 7.23], [2.55, 0.29, 1.78], [7.92, 7.73, 6.52], [11.21, 0.74, 2.57], [0.59, 8.85, 9.45], [7.03, 3.71, 2.74], [0.51, 10.41, 6.62], [9.1, 2.2, 3.48], [2.3, 9.24, 4.86], [11.02, 5.94, 2.17], [4.78, 4.5, 1.16], [8.82, 7.5, 1.91], [6.62, 0.88, 3.12], [1.58, 0.24, 9.34], [4.3, 10.78, 9.86], [4.34, 2.06, 2.43], [6.34, 8.65, 1.32], [5.25, 6.31, 7.88], [2.51, 9.72, 11.33], [0.39, 7.73, 6.04], [8.53, 0.4, 1.18], [3.58, 1.5, 5.81], [6.29, 1.51, 9.26], [10.39, 2.94, 7.55], [10.64, 4.44, 4.5], [0.69, 6.14, 8.97], [3.71, 5.03, 10.34], [2.95, 9.81, 7.73], [8.97, 10.55, 8.07], [6.98, 4.88, 6.28], [9.58, 2.72, 0.79], [1.29, 6.13, 4.42], [1.09, 3.22, 9.14], [6.14, 9.01, 3.78], [6.92, 2.27, 0.52], [5.27, 11.18, 0.97], [10.9, 9.78, 4.02], [4.25, 7.27, 0.87], [1.54, 6.95, 0.02], [3.62, 2.0, 8.87], [8.67, 7.84, 9.11], [0.17, 3.29, 2.49]], "Te": [[6.06, 9.2, 5.65], [1.03, 10.62, 2.85], [9.29, 6.02, 2.99], [2.61, 3.1, 6.11], [8.16, 6.44, 7.78], [7.32, 7.55, 0.18], [9.0, 9.95, 1.64], [5.48, 4.53, 7.27], [5.41, 4.58, 2.99], [7.93, 0.2, 6.89], [4.18, 8.14, 7.96], [10.66, 9.24, 5.83], [5.19, 3.83, 10.74], [2.5, 2.18, 1.68], [10.98, 1.14, 7.61], [0.05, 7.25, 10.3], [10.89, 2.39, 4.0], [8.78, 4.11, 11.04], [4.85, 0.58, 8.51], [4.83, 0.17, 2.73]], "Ti": [[0.97, 4.93, 3.03], [11.1, 5.86, 5.69], [3.08, 6.03, 0.39], [2.02, 1.9, 9.94], [7.78, 1.22, 10.6], [2.4, 7.51, 5.15], [7.68, 9.52, 9.19], [4.94, 7.94, 2.78], [7.72, 1.99, 2.24], [11.3, 4.44, 8.37], [10.54, 1.07, 0.48], [2.14, 9.87, 9.61]], "Zr": [[2.55, 11.0, 5.98], [4.5, 9.41, 0.13]]}}, "density": {"method": "The volume that VASP's r²SCAN+rVV10 gave after the learned potential's quench.", "known_error": "It was 4% from the measured density (root mean square) in 45 oxide glasses and dense films.", "g_per_cm3": 4.94}, "thermal_conductivity": {"method": "Calculated by the harmonic theory of Allen and Feldman, in r²SCAN+rVV10 without spin, by our plane-wave PAW DFT code. That relaxed the cell's atoms again at its volume, to 0.003 eV/Å, and found its force constants by perturbation theory, at 500 eV and Γ. They were interpolated to 4×4×4 wavevectors, with the long-ranged forces of the Born charges. A mode's diffusivity sums its couplings to the others by the heat flux, and we gave that sum's delta function a Gaussian's standard deviation of 0.99 meV, which is four spacings of the lower half of the modes. The modes have Bose–Einstein statistics, and the structure is frozen at every temperature. Anharmonicity, the long free paths of sound waves, any electrons' heat and a film's interfaces are left out.", "known_error": "It usually reads low, and it failed its check on films. For about 55 bulk oxide glasses at room temperature, it gave a median 0.8 of the measured value, and 0.65 to 1.1 for eight in ten. About a quarter of those were measured as diffusivities, which we multiplied by our own heat capacities. For 19 oxide and nitride films the median was 0.8 too, but that range was 0.5 to 1.6, and it predicted the changes between one laboratory's films no better than assuming none. In–Zn and In–Ga–Zn oxides read 0.45 to 0.75, and no oxide of Hf or Zr could be checked. Other temperatures are nearly unchecked, and the cold values can be much lower still, as Si₃N₄'s was at 100 K.", "at_300_k_w_per_m_k": 0.622, "along_x_y_and_z_at_300_k_w_per_m_k": [0.656, 0.654, 0.556], "by_temperature_w_per_m_k": {"100 K": 0.333, "150 K": 0.444, "200 K": 0.523, "250 K": 0.58, "300 K": 0.622, "400 K": 0.676, "500 K": 0.706, "600 K": 0.725}}, "dielectric_response": {"method": "Perturbation theory in r²SCAN+rVV10 by our DFT code, on a shifted 2×2×2 mesh, with the ions' part from the harmonic modes at Γ. One soft mode can dominate that part in a cell.", "known_error": "These weren't themselves checked against measurements. In 356 oxide cells both constants were a median 2% above those of a method in VASP, whose static constant erred by about 25% against measured oxides. That one was 1.6 to 1.8 times too high for five of nine films with much La or Zr, and only 0.4 to 0.6 of the four highest measured constants, those of Nb₂O₅, SrTa₂O₆, LaLuO₃ and a bismuth borate.", "electronic_dielectric_constant": 4.77, "static_dielectric_constant": 23.5, "mean_born_charges_e": {"O": -2.34, "Te": 4.26, "Ti": 5.21, "Zr": 5.53}}, "run_times": ["r²SCAN+rVV10 relaxation, perturbation theory with a field and Allen–Feldman sums in our DFT code (102 atoms): 673 s on 16 vCPUs (AMD EPYC)."]}